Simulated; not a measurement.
{"formula": "Cs2CaAg2(SCN)6·2H2O", "space_group": "P2_1/c", "property": "relaxed structure and formation energy", "method": {"name": "r²SCAN+rVV10", "program": "dft", "known_error": "On molecular and organic crystals with hydrogen in our tests, none with a Hubbard U, it put 14 formation energies 0.1 eV per atom below their measured enthalpies, and made volumes 5% too small, on average. Its competing phases and elements may have used any of our builds. Put on one zero, their energies agreed within 0.13 meV per atom in nine of ten, but about one magnetic run in fifty ended in another state."}, "notes": ["The hull is built from a list of measured and predicted phases of these elements, in the same method. Most of those were relaxed by a learned potential and then loosely by DFT, which in a few left the potential's cell as it was.", "In our tests the cohesive energies of 22 transition metals missed by 0.4 eV per atom on average, and a compound carries its elements' errors in proportion.", "A label such as C1 counts that element's sites, in the structure's order.", "Our list of phases has no other structure of this formula, so none was compared.", "r²SCAN+rVV10 puts Cu's and Ag's filled d levels too high, so such a compound's gap is typically 0.6 to 1.1 eV too narrow, and can close."], "values": {"formation_energy_eV_per_atom": -0.467, "energy_above_hull_meV_per_atom": 158, "cohesive_energy_eV_per_atom": 4.56, "band_gap_eV": 3.65, "gap_is_direct": false, "least_direct_gap_eV": 3.7, "density_g_per_cm3": 2.71, "volume_Å3_per_atom": 19.13, "magnetic_order": "none", "dimensions_of_bonding": 3, "is_polar": false, "nearest_neighbours_Å": {"O–H": 0.98, "C–N": 1.17, "C–S": 1.63, "Ca–O": 2.38, "Ag–S": 2.52, "Cs–N": 3.27}, "neighbours": {"Cs": "4 N (1 at 3.27, 1 at 3.28 and 2 at 3.69 Å), 1 O at 3.42 Å, 4 C at 3.47 to 3.98 Å and 5 S at 3.53 to 3.97 Å [2 more S at 4.37 to 4.43 Å]", "Ag": "4 S at 2.52 to 2.70 Å [AgS₄, with angles of 92 to 133°]", "Ca": "2 O at 2.38 Å and 4 N (2 at 2.39 and 2 at 2.41 Å) [CaO₂N₄ octahedron, angles 82 to 98°]", "C1": "1 N at 1.17 Å, 1 S at 1.64 Å (N–C–S 178°) and 1 Cs at 3.79 Å", "C2": "1 N at 1.17 Å, 1 S at 1.63 Å (N–C–S 176°) and 2 Cs at 3.47 and 3.52 Å", "C3": "1 N at 1.18 Å and 1 S at 1.64 Å (N–C–S 177°)", "O": "2 H at 0.98 Å (105° apart), 1 Ca at 2.38 Å and 1 Cs at 3.42 Å", "N1": "1 C at 1.17 Å, 1 Ca at 2.41 Å and 1 Cs at 3.69 Å", "N2": "1 C at 1.17 Å, 1 Ca at 2.39 Å and 2 Cs at 3.27 and 3.69 Å", "N3": "1 C at 1.18 Å and 1 Cs at 3.28 Å", "H1 and H2": "1 O at 0.98 Å, facing 1 N at 1.91 to 1.95 Å (O–H···N 169 to 176°)", "S1": "1 C at 1.64 Å, 2 Ag at 2.58 and 2.70 Å and 1 Cs at 3.61 Å", "S2 and S3": "1 C at 1.63 to 1.64 Å, 1 Ag at 2.52 to 2.54 Å (C–S–Ag 96 to 99°) and 2 Cs at 3.53 to 3.97 Å"}, "shortest_distances_of_other_pairs_Å": {"Ag–Ag": 3.97}, "lowest_mixture_of_other_formulas": [{"formula": "C3H6N6", "space_group": "P2_1/c", "share_of_atoms": 0.345, "formation_energy_eV_per_atom": -0.23}, {"formula": "Cs2S5", "space_group": "P2_12_12_1", "share_of_atoms": 0.209, "formation_energy_eV_per_atom": -0.779, "structure_is_from": "the Materials Project"}, {"formula": "CaCO3", "space_group": "Pnma", "share_of_atoms": 0.115, "formation_energy_eV_per_atom": -2.484, "structure_is_from": "the Materials Project"}, {"formula": "C", "share_of_atoms": 0.115}, {"formula": "CsAg7S4", "space_group": "P4/n", "share_of_atoms": 0.11, "formation_energy_eV_per_atom": -0.319, "structure_is_from": "the Materials Project"}, {"formula": "N2", "space_group": "P4_2/mnm", "share_of_atoms": 0.069, "formation_energy_eV_per_atom": -0.047, "structure_is_from": "the Materials Project"}, {"formula": "CaS", "space_group": "Fm-3m", "share_of_atoms": 0.023, "formation_energy_eV_per_atom": -2.485, "structure_is_from": "the Materials Project"}, {"formula": "AgS2", "space_group": "Pa-3", "share_of_atoms": 0.014, "formation_energy_eV_per_atom": -0.093, "structure_is_by_analogy": true}], "energy_above_that_mixture_meV_per_atom": 158}, "measured": ["The calculation began from the structure of COD 2012417 (doi:10.1107/S0108270101017413).", "Measured: volume 20.02 Å³/atom (293 K, diffraction)."], "structure": {"cell": {"a": 7.78, "b": 18.931, "c": 7.557, "beta": 94.67}, "sites": [["Cs", "4e", 0.2448, 0.1109, 0.4823], ["Ag", "4e", 0.2777, 0.7176, 0.9786], ["Ca", "2a", 0, 0, 0], ["C", "4e", 0.0017, 0.6778, 0.6393], ["C", "4e", 0.1884, 0.562, 0.12], ["C", "4e", 0.4706, 0.1523, 0.9625], ["O", "4e", 0.2941, 0.0153, 0.1059], ["N", "4e", 0.0359, 0.12, 0.9027], ["N", "4e", 0.0998, 0.5431, 0.2294], ["N", "4e", 0.4759, 0.1038, 0.8655], ["H", "4e", 0.3691, 0.5256, 0.6316], ["H", "4e", 0.3521, 0.0435, 0.0207], ["S", "4e", 0.0541, 0.7419, 0.2053], ["S", "4e", 0.3053, 0.5844, 0.9596], ["S", "4e", 0.4574, 0.2174, 0.1036]], "relaxed_in": "r²SCAN+rVV10", "before_relaxation": {"source": "a measured one from the Crystallography Open Database", "space_group": "P2_1/c", "cell": {"a": 7.87, "b": 19.091, "c": 7.741, "beta": 93.34}, "sites": [["Cs", "4e", 0.2454, 0.1174, 0.4767], ["Ag", "4e", 0.2742, 0.7162, 0.9824], ["Ca", "2a", 0, 0, 0], ["C", "4e", 0.0087, 0.6751, 0.638], ["C", "4e", 0.1877, 0.5597, 0.1257], ["C", "4e", 0.4706, 0.1525, 0.957], ["O", "4e", 0.2849, 0.0161, 0.107], ["N", "4e", 0.0237, 0.1192, 0.9068], ["N", "4e", 0.1027, 0.5409, 0.231], ["N", "4e", 0.472, 0.1056, 0.8633], ["H", "4e", 0.335, 0.515, 0.622], ["H", "4e", 0.336, 0.039, 0.044], ["S", "4e", 0.0554, 0.7452, 0.2098], ["S", "4e", 0.3043, 0.5833, 0.9672], ["S", "4e", 0.4649, 0.2171, 0.0986]]}}, "notes_on_the_results": {"notes": ["DFT reaches this structure both by itself and after a learned potential has taken the relaxation's first steps. No distortion of lower symmetry was looked for, except any that an order of spins or orbitals brings, so the crystal may be unstable against one.", "Through its 4 S, Ag shares corners with 2 Ag (Ag–S–Ag 98°). Through its 2 O and 4 N, Ca shares no corner. That count leaves out Cs and C.", "The formation energy is relative to bcc Cs, fcc Ag, fcc Ca, graphite, O₂ molecules, N₂ molecules, H₂ molecules and orthorhombic S₈.", "The relaxed crystal is itself among the listed phases, and the Materials Project or the COD lists a sample in its space group.", "No moments survive from a start with parallel spins.", "The band gap is indirect, from the zone-boundary point k = (0.5, 0, 0) to Γ. The least direct gap lies at Γ. Here k is in the reciprocal axes of the conventional cell."]}, "run_times": {"relaxation_and_ground_state": ["The learned potential PET-MAD, first guess at the structure, which DFT may not use (58 atoms): 18 s on 4 vCPUs (Intel Xeon).", "r²SCAN+rVV10 single point, 3 runs (58 atoms): from 20 s (8 k-points, spin-polarised) to 28 s (36 k-points) on 16 vCPUs (AMD EPYC), summing to 69 s.", "r²SCAN+rVV10 relaxation, 2 runs (58 atoms): 30 s (9 k-points, 8 steps) and 46 s (8 k-points, 12 steps) on 16 vCPUs (AMD EPYC).", "r²SCAN+rVV10 single point with band energies, 2 runs (58 atoms, 8 k-points): 21 s (bands at 20 k-points) and 33 s (bands at 43 k-points) on 16 vCPUs (AMD EPYC).", "Together these used 54 vCPU-minutes."]}}